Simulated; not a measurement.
{"formula": "K3Li2ScF9", "space_group": "P-3m1", "property": "band gap", "method": {"name": "HSE06, without phonons or spin–orbit coupling", "program": "The DFT code, with its own PAW data", "known_error": "We have no test on such magnets, and in our tests on 44 magnetic insulators of 3d metals HSE06 missed the measured gap by 0.7 eV on average."}, "notes": ["The remaining notes are on the crystal's structure and ground state.", "r²SCAN can give a metal moments that are too large, or that the real one lacks, and can choose the wrong order."], "caution": "The crystal's structure or ground state is in some doubt; see the notes after the results.", "structure": {"cell": {"a": 5.626, "c": 7.172}, "sites": [["K", "1a", 0, 0, 0], ["K", "2d", "1/3", "2/3", 0.3161], ["Li", "2d", "1/3", "2/3", 0.8149], ["Sc", "1b", 0, 0, 0.5], ["F", "3e", 0.5, 0, 0], ["F", "6i", 0.1666, 0.8334, 0.6637]], "relaxed_in": "r²SCAN", "starting_structure": "a calculated one from the Alexandria database"}, "values": {"band_gap_eV": 0.25, "gap_type": null, "least_direct_gap_eV": null, "sizes_of_the_largest_moments_within_atomic_spheres_μB": {"F": 0.34}}, "ground_state": {"method": "r²SCAN", "program": "dft", "energy_above_hull_meV_per_atom": 34, "band_gap_eV": 0.0, "magnetic_order": "ferromagnetic", "kind_of_order_is_decided_in_this_method": false}, "notes_on_the_results": {"notes": ["By itself the majority spin has a gap of 9.61 eV, and the minority spin one of 0.25.", "The band edges were sought over the whole zone, but the least direct gap wasn't.", "HSE06's state is the lowest that the DFT code found in a search among other orbitals, spin states and valences, in the ground state's cell and magnetic order.", "It lies 1.2 meV per atom below the state that HSE06 reaches without a search, which has no gap.", "So the result hangs on a very small difference in energy.", "Its orbitals appear to be complex ones, which carry currents even without spin–orbit coupling, since the DFT code gave up the symmetry between k and −k for them.", "Exact exchange can favour those in a structure that is held symmetric, whereas a distortion might favour real orbitals, with another gap.", "The search can miss a lower state, and doesn't try orders of the charges or orbitals that need a larger cell.", "The gap is from a k-mesh of 100 points, and changes by under 1% on one of 294.", "The remaining notes are on the crystal's structure and ground state.", "The magnetic order is undecided, since the lowest states are too close to rank with confidence.", "The ground state's Fermi level lies about 0.2 eV below a gap of about 7.2 eV, with 1 hole between them for every 15 atoms. The crystal's carriers and moments are those of holes in its anions' p bands. A functional without exact exchange spreads such holes too far, and so can a hybrid on the same symmetric structure. A real crystal would probably trap them, on single anions or in bonds between two, and not be a magnetic metal."]}, "run_times": {"this_property": ["HSE06 single point (15 atoms, 100 k-points, spin-polarised): 46 s on 16 vCPUs (Intel Xeon).", "HSE06 search for a lower state of the electrons (15 atoms, 100 k-points, spin-polarised): 7.9 min on 16 vCPUs (Intel Xeon).", "HSE06 single point with a search for the band edges (15 atoms, 100 k-points, spin-polarised): 2.8 min on 16 vCPUs (Intel Xeon).", "HSE06 single point with a search for the band edges, on a denser k-mesh (15 atoms, 294 k-points, spin-polarised): 7.0 min on 16 vCPUs (Intel Xeon).", "Together these used 4.9 vCPU-hours."]}}